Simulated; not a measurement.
{"material": "amorphous Hf₇₆Ge₂₄ oxide", "family": "optical oxide films and glasses", "design": {"base": "Hf", "second": "Ge", "second_percent": 24, "third": null, "third_percent": 0, "fourth": null, "fourth_percent": 0}, "nominal_atomic_percent": {"Ge": 8.0, "Hf": 25.33, "O": 66.67}, "method": "One cell of this glass, which learned potentials quenched from the melt and DFT then relaxed. One cell's values scatter about the glass's. Springs kept the hot anions from pairing. So fast a quench leaves more disorder than a real glass has, and the composition may really crystallise or unmix. VASP then calculated the cells in r²SCAN+rVV10 at one k-point, without spin. A learned potential proposes how the ions follow a strain or a field, and directions in which it slides are pinned. That can leave one cell's modulus a fifth too high. The moduli are Voigt's averages, an upper bound. Neighbours are counted within 1.32 times the cation's usual distance to its three nearest anions, and their means are over the cations. The mean bond length averages each kind of bond's median. The formation energy is from the elements' crystals and molecules, with no correction. The electrons' responses are plain r²SCAN's. The spectrum is of independent electrons on a finer mesh, with the empty bands raised by HSE06's shift. Tauc's line is fitted where α is 30,000 to 200,000 per cm, and no gap is given where it ends well below the cells' lowest transitions. The index is at 633 nm, from ε∞ in a finite field, with that spectrum's dispersion.", "check_against_measurements": {"summary": "Against measurements on dense films and bulk glasses of oxides and oxynitrides, this method's mean error, and its root-mean-square error in a change, were: density 1% low and 5% (45 cases); Young's modulus 18% low and 21% (29 cases); index 1% high and 3% (34 cases); dielectric constant κ 3% low and 37% (76 cases); Tauc gap 13% low and 23% (31 cases, and 1 with no value). Over amorphous materials of all sorts, they were 1% high and 2% for 50 bond lengths, and 1% high and 13% for 53 coordination numbers. No formation energy or thermal conductivity was compared.", "properties": {"density": {"bar": "met", "least_change_taken_as_resolved": "12%"}, "Young's modulus": {"bar": "missed, with an error in a change of 21% (23% among films), against a bar of 11% and 64% for predicting no change", "least_change_taken_as_resolved": "26%"}, "refractive index": {"bar": "missed, with an error in a change of 4.1% among films, against a bar of 3.5% and 19% for predicting no change", "least_change_taken_as_resolved": "7%"}, "dielectric constant κ": {"bar": "missed, with an error in a change of 37% (45% among films), against a bar of 15% and 90% for predicting no change", "least_change_taken_as_resolved": "57%"}, "Tauc gap": {"bar": "missed, with an error in a change of 23%, against a bar of 9% and 39% for predicting no change", "least_change_taken_as_resolved": "26%"}, "mean bond length": {"bar": "missed, with an error in a change of 2.7% among films, against a bar of 2% and 22% for predicting no change", "least_change_taken_as_resolved": "4%"}, "mean coordination number": {"bar": "missed, with an error in a change of 13% (15% among films), against a bar of 10% and 69% for predicting no change", "least_change_taken_as_resolved": "17%"}}}, "atoms_in_the_cell": {"Ge": 8, "Hf": 25, "O": 66}, "density_g_per_cm3": 8.039, "youngs_modulus_gpa": 124.518, "mean_coordination": 6.0, "mean_bond_length_angstrom": 2.054, "formation_energy_ev_per_atom": -3.231, "bulk_modulus_gpa": 113.163, "shear_modulus_gpa": 47.287, "failures": [], "structure_from_the_learned_potential": {"cubic_cell_side_angstrom": 10.836, "positions_angstrom": {"Ge": [[6.347, 7.471, 7.666], [8.084, 7.065, 4.992], [3.741, 2.27, 0.693], [10.777, 4.236, 0.201], [9.992, 0.746, 10.444], [2.676, 8.429, 0.503], [6.666, 0.125, 4.263], [5.401, 2.044, 8.007]], "Hf": [[3.163, 8.79, 7.933], [1.548, 6.408, 6.107], [0.106, 9.257, 8.497], [2.272, 10.776, 5.518], [4.624, 5.146, 6.864], [2.519, 5.745, 9.332], [2.085, 1.281, 8.699], [1.339, 8.399, 3.346], [3.229, 5.462, 1.834], [10.453, 2.414, 6.033], [8.161, 2.955, 9.25], [5.656, 4.973, 10.243], [10.429, 4.917, 3.866], [2.774, 3.395, 4.212], [9.856, 10.183, 4.907], [5.322, 10.006, 10.041], [8.226, 8.231, 10.059], [9.787, 5.778, 7.89], [8.892, 9.742, 1.707], [8.329, 5.716, 1.04], [7.221, 3.082, 5.588], [3.786, 10.63, 2.151], [5.914, 5.715, 3.455], [7.81, 0.007, 7.413], [4.562, 8.369, 4.647]], "O": [[3.19, 6.648, 7.588], [9.058, 3.593, 4.911], [9.726, 9.609, 10.442], [5.997, 0.37, 8.567], [5.37, 10.111, 3.417], [6.328, 4.873, 5.242], [0.437, 0.911, 5.048], [0.777, 3.565, 4.848], [7.121, 9.632, 0.255], [0.587, 6.635, 3.964], [6.687, 10.218, 5.845], [3.934, 4.485, 8.748], [9.465, 0.759, 1.246], [7.239, 2.04, 7.4], [7.19, 6.565, 10.299], [0.743, 2.287, 7.629], [6.565, 7.575, 4.179], [8.813, 1.061, 5.818], [3.876, 9.586, 6.219], [3.11, 1.61, 4.958], [9.123, 8.389, 5.05], [10.376, 5.771, 5.976], [9.721, 7.62, 8.77], [7.579, 4.081, 10.775], [0.841, 9.325, 5.089], [7.372, 8.869, 8.258], [9.74, 5.372, 10.168], [1.177, 8.009, 7.334], [1.765, 4.473, 2.759], [6.014, 5.811, 8.3], [7.89, 6.699, 6.743], [9.979, 4.569, 1.804], [3.966, 6.215, 10.805], [2.939, 4.804, 5.734], [6.009, 3.01, 9.378], [6.455, 1.849, 4.26], [4.332, 9.021, 0.828], [8.163, 10.5, 3.462], [4.325, 4.401, 3.323], [1.584, 4.796, 0.1], [5.239, 7.222, 6.276], [5.328, 3.246, 6.662], [8.461, 5.901, 3.64], [2.004, 9.777, 1.459], [2.971, 9.725, 3.791], [3.76, 1.59, 7.771], [9.711, 10.024, 7.189], [8.678, 0.973, 9.239], [2.089, 7.226, 1.686], [2.756, 7.485, 4.899], [0.903, 5.405, 8.121], [0.599, 0.192, 9.642], [2.034, 7.942, 9.773], [3.396, 10.227, 9.386], [1.729, 10.409, 7.482], [10.151, 2.711, 10.335], [4.362, 3.881, 0.736], [5.037, 8.345, 8.751], [6.419, 5.441, 1.599], [4.385, 6.934, 3.026], [3.211, 1.758, 2.316], [10.454, 9.417, 2.892], [8.938, 3.948, 7.739], [4.803, 0.814, 0.537], [8.829, 7.685, 1.194], [2.439, 2.183, 10.425]]}}, "structure_relaxed_by_dft": {"cubic_cell_side_angstrom": 10.801, "positions_angstrom": {"Ge": [[6.33, 7.44, 7.651], [8.064, 7.011, 4.963], [3.735, 2.291, 0.688], [10.747, 4.195, 0.18], [9.958, 0.724, 10.428], [2.637, 8.479, 0.481], [6.639, 0.154, 4.262], [5.363, 2.028, 7.984]], "Hf": [[3.162, 8.758, 7.898], [1.54, 6.374, 6.073], [0.119, 9.209, 8.477], [2.269, 10.732, 5.504], [4.607, 5.131, 6.835], [2.509, 5.729, 9.289], [2.08, 1.264, 8.687], [1.327, 8.361, 3.357], [3.213, 5.486, 1.814], [10.425, 2.424, 6.029], [8.122, 2.929, 9.22], [5.647, 4.96, 10.212], [10.42, 4.866, 3.828], [2.778, 3.371, 4.166], [9.82, 10.152, 4.91], [5.309, 9.966, 10.043], [8.216, 8.194, 10.03], [9.736, 5.746, 7.852], [8.857, 9.693, 1.724], [8.302, 5.677, 1.054], [7.242, 3.092, 5.62], [3.737, 10.643, 2.168], [5.895, 5.689, 3.434], [7.781, 0.001, 7.409], [4.56, 8.353, 4.623]], "O": [[3.189, 6.627, 7.555], [9.053, 3.572, 4.846], [9.708, 9.566, 10.426], [5.961, 0.353, 8.558], [5.336, 10.113, 3.416], [6.334, 4.878, 5.232], [0.436, 0.902, 5.061], [0.806, 3.532, 4.829], [7.097, 9.59, 0.267], [0.598, 6.598, 3.972], [6.664, 10.182, 5.834], [3.91, 4.46, 8.709], [9.438, 0.748, 1.271], [7.197, 2.018, 7.406], [7.205, 6.519, 10.239], [0.746, 2.283, 7.626], [6.549, 7.559, 4.149], [8.778, 1.088, 5.833], [3.872, 9.559, 6.196], [3.117, 1.586, 4.911], [9.094, 8.347, 5.033], [10.325, 5.716, 5.936], [9.702, 7.582, 8.739], [7.552, 4.04, 10.763], [0.834, 9.29, 5.091], [7.356, 8.839, 8.239], [9.694, 5.307, 10.084], [1.182, 7.979, 7.289], [1.746, 4.482, 2.74], [5.996, 5.782, 8.276], [7.879, 6.666, 6.732], [9.947, 4.523, 1.774], [3.953, 6.221, 10.752], [2.949, 4.792, 5.689], [5.977, 3.0, 9.361], [6.453, 1.88, 4.277], [4.306, 9.016, 0.869], [8.135, 10.473, 3.466], [4.316, 4.394, 3.282], [1.578, 4.799, 0.097], [5.23, 7.215, 6.252], [5.32, 3.243, 6.643], [8.439, 5.864, 3.578], [1.965, 9.831, 1.431], [2.95, 9.685, 3.772], [3.732, 1.548, 7.7], [9.672, 9.984, 7.172], [8.63, 0.944, 9.227], [2.068, 7.249, 1.661], [2.747, 7.476, 4.886], [0.898, 5.394, 8.062], [0.602, 0.176, 9.613], [1.992, 7.934, 9.723], [3.367, 10.18, 9.397], [1.73, 10.359, 7.47], [10.116, 2.667, 10.29], [4.349, 3.9, 0.728], [5.025, 8.312, 8.745], [6.376, 5.462, 1.563], [4.361, 6.917, 3.021], [3.18, 1.818, 2.319], [10.42, 9.378, 2.896], [8.89, 3.888, 7.649], [4.791, 0.833, 0.547], [8.819, 7.642, 1.18], [2.419, 2.195, 10.397]]}}, "run_times": ["melt and quench on the learned potential PET-MAD-S 1.6 (with VASP's single points, to correct its pressure), 6 runs (99 to 102 atoms): 6,439 to 11,602 s each on 4 vCPUs (AMD EPYC).", "r²SCAN+rVV10 relaxation in VASP, 6 runs (99 to 102 atoms): 676 to 2,407 s each on 16 vCPUs (AMD EPYC, Intel Xeon).", "r²SCAN response to a field in VASP, 4 runs (99 to 102 atoms): 1,409 to 2,532 s each on 16 vCPUs (AMD EPYC).", "r²SCAN+rVV10 force constants in VASP, 4 runs (99 to 102 atoms): 830 to 985 s each on 16 vCPUs (AMD EPYC).", "r²SCAN+rVV10 elastic constants in VASP, with no result: 1,855 s on 16 vCPUs (AMD EPYC).", "HSE06 levels in VASP, 4 runs (99 to 102 atoms): 181 to 370 s each on 16 vCPUs (AMD EPYC, Intel Xeon).", "r²SCAN optical spectrum in VASP, 4 runs (99 to 102 atoms): 523 to 1,025 s each on 16 vCPUs (AMD EPYC, Intel Xeon).", "r²SCAN+rVV10 elastic constants in VASP, 5 runs (99 to 102 atoms): 1,507 to 3,360 s each on 16 vCPUs (AMD EPYC, Intel Xeon)."]}